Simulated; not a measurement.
{"fragment": "B", "formula": "B", "face": "Ni(111)", "about": "Part of a network of reactions for the thermal atomic layer deposition of Ni on itself. The slab was cut from the crystal at rev-vdW-DF2's lattice (a = 3.497 Å), and is 6.1 Å thick, with its lowest 50% of atoms held. It's a magnet in rev-vdW-DF2, with up to 0.7 μB on an atom, and the learned potentials that proposed its structures take no spin. In rev-vdW-DF2's tests of this slab with Cl, CO and an adatom, a finer k-mesh than the energies' moved an energy of adsorption by up to 0.01 eV (0.8%), a wider cell (where the site was the same) by 0.007 eV (0.4%), and more held layers by 0.01 eV (0.6%), where the percentages are of those energies' mean size. r²SCAN+rVV10 makes the clean slab a stronger magnet than rev-vdW-DF2 does (0.81 μB an atom against 0.65), and can stand apart on it: counted from CH₄ and H₂, it puts a C atom 0.48 eV higher, against at most 0.13 on the pure metals without spin.", "method": "Plane-wave PAW DFT. rev-vdW-DF2 made the structures and vibrations, from starts that learned potentials proposed, and r²SCAN+rVV10, optB88-vdW and RPBE are single points on those structures. optB88-vdW is close kin to rev-vdW-DF2, so their agreement shows little, and RPBE has no dispersion, so it binds large fragments too weakly. A star marks what is adsorbed. Each fragment is alone in its cell on a clean face, where a film that grows is crowded and rough. Energies are electronic, with no zero-point energy unless they say so. The slab is Ni64, with its lowest 32 atoms held, in a cell of 0.85 nm² by 20 Å, with a dipole correction. Its k-mesh is 2×2 shifted for structures and 3×3 shifted for energies, which are extrapolated from a Gaussian smearing of 0.2 eV. Each energy had a search for lower electronic states. rev-vdW-DF2's also tested for a magnet, and the other methods have spin only where it found one. Free molecules and solids were relaxed in rev-vdW-DF2 too, in cells and meshes of their own, and each method has one cutoff for them and the slab. Atoms count as bonded within 1.22 times the sum of their covalent radii plus 0.1 Å, and hollows of different stacking aren't told apart. Wavenumbers are with the slab held still, so by the reduced mass the stretch of a bond to one of its atoms is too low, by up to about half where that atom is much the lighter.", "search": "The learned potential PET-MAD relaxed 32 starts, which were made by docking it at random sites. Another learned potential relaxed 48 more starts. DFT relaxed 3 of the proposed structures.", "known_errors": ["Against 9 binding energies of H, O and small molecules on Ru, Rh and Ir, derived from measurements, the mean absolute error was 0.33 eV (29% of the mean size) in rev-vdW-DF2, 0.49 (43%) in r²SCAN+rVV10, 0.33 (29%) in optB88-vdW and 0.29 (25%) in RPBE. In rev-vdW-DF2, all of them were too strong. RPBE's error is mostly that of NH₃ and two alkanes, which it binds too weakly or not at all. In rev-vdW-DF2, 7 differences between them of over 0.2 eV (0.61 on average) were 25% off, and 100% had the right sign. So rev-vdW-DF2 missed our pass mark (0.2 eV and 25%, with differences under 50% off and 85% right in sign). Trends between faces are barely tested. No measured case had a halogen, a precursor or a large ligand, or was on Mo or a compound.", "No measured case had B, Si, P, a bare cluster or a C–C scission, and the error in an energy of formation grows with each atom.", "A random 75 early fragments were searched again, about three times as hard and from another seed. In rev-vdW-DF2 that found a state over 0.1 eV lower (3% of a mean formation energy) in 6 of them, by at most 0.8 eV. The larger ones among them had had about 50 to 65 starts on PET-MAD, where later ones have 112."], "formation_energy_eV": {"reaction": "BH3(g) → B* + 1.5 H2(g)", "rev-vdW-DF2": -0.6, "r²SCAN+rVV10": -0.49, "optB88-vdW": -0.48, "RPBE": -0.24, "range": "0.36 eV, 80% of their mean size (0.12 eV without RPBE)", "signs": "agree"}, "in_rev-vdW-DF2": {"bonded": "B to 3 Ni", "bonds_to_the_slab_Å": {"B1–Ni(s)": [1.85, 1.85, 1.86]}, "bader_charge_e": 0.09, "work_function_eV": {"clean": 5.33, "with_it": 5.39}, "d_band_centre_of_the_bonded_atoms_when_clean_eV": -1.46, "moment_of_the_cell_μB": {"clean": 41.45, "with_it": 39.97}, "largest_move_of_a_slab_atom_Å": 0.09, "wavenumbers_cm-1": "431 440 561", "poses_and_their_eV_above_it_on_the_structures_mesh": [["B to 3 Ni", 0.0], ["B to 3 Ni", 0.08]], "structure_Å": "B1 0.00 0.00 1.13; Ni(s) -1.29 -0.76 0.04; Ni(s) 0.01 1.50 0.04; Ni(s) 1.30 -0.75 0.04"}, "run_times": ["a search for a fragment's poses with the learned potential PET-MAD (65 atoms): 60 s on 16 vCPUs (AMD EPYC).", "relaxations with a learned potential, and not DFT (65 atoms): 3 s on one shared H100.", "rev-vdW-DF2 relaxation of a slab, 4 runs (64 to 65 atoms): 78 to 402 s each on 16 vCPUs (AMD EPYC, Intel Xeon).", "rev-vdW-DF2 single point on a slab, with a search for lower electronic states, 3 runs (64 to 65 atoms): 79 to 223 s each on 16 vCPUs (AMD EPYC, Intel Xeon).", "r²SCAN+rVV10 single point on a slab, with a search for lower electronic states, 2 runs (64 to 65 atoms): 303 to 481 s each on 16 vCPUs (AMD EPYC, Intel Xeon).", "optB88-vdW single point on a slab, with a search for lower electronic states, 2 runs (64 to 65 atoms): 140 to 223 s each on 16 vCPUs (AMD EPYC).", "RPBE single point on a slab, with a search for lower electronic states, 2 runs (64 to 65 atoms): 141 to 545 s each on 16 vCPUs (Intel Xeon).", "rev-vdW-DF2 force constants of an adsorbate by finite differences in the DFT code (65 atoms): 116 s on 16 vCPUs (AMD EPYC)."]}